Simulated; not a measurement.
{"formula": "C11H9Cl2NO5", "space_group": "P-1", "property": "spin–orbit splittings at the band edges", "method": {"name": "r²SCAN with spin–orbit coupling", "program": "dft", "known_error": "In our tests on 11 semiconductors with no atom heavier than tellurium, r²SCAN's split-off energies were typically 5% under the measured ones (in Carrier and Wei, arXiv:cond-mat/0403409), while its gaps are usually too narrow, and its spin splittings have had only one test against measurement (Sakano et al., arXiv:1205.3005)."}, "notes": ["The bands, and so the gap, were made self-consistent with spin–orbit coupling, with no atom moved.", "The crystal has an inversion, which with time reversal keeps every level twofold, so no band's spins are split.", "Coordinates of k are in the reciprocal axes of the conventional cell."], "caution": "The crystal's structure or ground state is in some doubt; see the notes after the results.", "values": {"r²SCAN_gap_without_the_coupling_eV": 1.6, "r²SCAN_gap_with_the_coupling_eV": 1.6, "valence_top_at": "zone-boundary point k = (0, 0.5, 0)", "conduction_bottom_at": "zone-boundary point k = (0, 0.5, 0)", "valence_spin_splitting_meV": 0, "valence_spin_splitting_coefficient_α_eV_Å": 0, "conduction_spin_splitting_meV": 0, "conduction_spin_splitting_coefficient_α_eV_Å": 0}, "structure": {"cell": {"a": 6.638, "b": 9.375, "c": 9.602, "alpha": 90.39, "beta": 102.82, "gamma": 102.7}, "sites": [["C", "2i", 0.1997, 0.4422, 0.1845], ["C", "2i", 0.1984, 0.0516, 0.7717], ["C", "2i", 0.219, 0.942, 0.6829], ["C", "2i", 0.2154, 0.4384, 0.0265], ["C", "2i", 0.2276, 0.5828, 0.2555], ["C", "2i", 0.2602, 0.7091, 0.1854], ["C", "2i", 0.254, 0.2253, 0.5994], ["C", "2i", 0.2614, 0.977, 0.5503], ["C", "2i", 0.2697, 0.5719, 0.9646], ["C", "2i", 0.2793, 0.1199, 0.508], ["C", "2i", 0.3013, 0.709, 0.0371], ["H", "2i", 0.1707, 0.0355, 0.8781], ["H", "2i", 0.2018, 0.2662, 0.8013], ["H", "2i", 0.2025, 0.8318, 0.7185], ["H", "2i", 0.2375, 0.1644, 0.1508], ["H", "2i", 0.2623, 0.3382, 0.5737], ["H", "2i", 0.2784, 0.8928, 0.4789], ["H", "2i", 0.2868, 0.9238, 0.1862], ["H", "2i", 0.3107, 0.1499, 0.4049], ["H", "2i", 0.4275, 0.1227, 0.1008], ["O", "2i", 0.1641, 0.3254, 0.2415], ["O", "2i", 0.1817, 0.3145, 0.9662], ["O", "2i", 0.2698, 0.8353, 0.2475], ["O", "2i", 0.3107, 0.0855, 0.1469], ["O", "2i", 0.3624, 0.8308, 0.9914], ["N", "2i", 0.2157, 0.1884, 0.7275], ["Cl", "2i", 0.2076, 0.5896, 0.4316], ["Cl", "2i", 0.3112, 0.5702, 0.7926]], "relaxed_in": "r²SCAN+rVV10", "starting_structure": "a measured one from the Crystallography Open Database"}, "ground_state": {"method": "r²SCAN+rVV10", "program": "dft", "energy_above_hull_meV_per_atom": 272, "magnetic_order": "none"}, "notes_on_the_results": {"notes": ["Without the coupling, neither edge is a threefold level that lies clear of the other bands, so no split-off energy is given.", "The remaining notes are on the crystal's structure and ground state.", "Its volume ends 7% smaller than in the measured structure from which it began. The calculation leaves out thermal and zero-point expansion.", "In our tests on crystals of molecules, so narrow a gap in r²SCAN+rVV10 was typically 25 to 40% narrower than HSE06's, which may itself be too narrow."]}, "run_times": {"this_property": ["r²SCAN single point, 2 runs (56 atoms): 11 s (24 k-points) and 19 s (72 k-points) on 16 vCPUs (AMD EPYC).", "r²SCAN single point with band energies, 2 runs (56 atoms, 24 k-points): 14 s (bands at 24 k-points) and 22 s (bands at 103 k-points) on 16 vCPUs (AMD EPYC).", "r²SCAN+SOC single point with band energies (56 atoms, 24 k-points, with a search for the band edges over many further k-points): 47 s on 16 vCPUs (AMD EPYC).", "Together these used 30 vCPU-minutes."]}}